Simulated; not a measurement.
{"material": "amorphous SiO₂/largely crystalline HfO₂ with an oxide layer of 75% Nb and 25% Li", "family": "dipole layers between amorphous silica and largely crystalline hafnia", "design": {"dopant": "Li", "codopant": "Nb", "share": 75}, "added_cations_1e14_per_cm2": {"Li": 1.81, "Nb": 5.44}, "method": "Learned potentials made this structure. NEP89 quenched the two films, and PET-MAD relaxed them, and then, with every mass set to 25 u, melted the middle of the stack at 5000 K, held it at 3200 K for 4.5 ps, cooled it to 1400 K in 9 ps and then to 100 K, and relaxed it. r²SCAN at 500 eV (PAW, Γ point, dipole correction) then relaxed it for up to 12 steps, towards 0.12 eV/Å. Atoms tagged 0 stayed where the potentials put them, and those tagged 2 moved as one body. The undoped stacks' and crystalline oxides' values were calculated beforehand in the DFT code, with the same PAW files. A threshold shift is the vacuum step of a blank, which is the same stack with a layer of HfO₂, less this stack's.", "check_against_measurements": "This method missed its check: for six elements, differences between mean shifts were 0.32 V off, where 0.25 was allowed and predicting no change gives 0.44. That supports a large change's direction, and not its size. The other quantities are unchecked. No measured shift was compared for Li. No measured shift was compared for Nb.", "limits": "There is no silicon channel, gate metal or fixed charge, and the layer was put at the interface by hand. The potentials have no explicit long-range electrostatics. PET-MAD's energies favour large dipoles more than r²SCAN's do, so it probably exaggerates differences between layers. The slab's free faces can set its gap. The melt's height is fixed by an assumed volume for each oxide, which the added thickness mostly repeats.", "note": "This is one small glass. Its step scatters from glass to glass by 0.6 to 1.2 V, depending on the layer, so only the mean of many is a prediction. A state's shares are as the DFT code divides it among the atoms, and another division would give other shares.", "zero_of_the_shifts": "The blank only adds HfO₂ to HfO₂, which should shift nothing, yet its vacuum step lies 0.26 ± 0.05 V from that of the stack with no layer, for an unknown cause. So the zero of these shifts is unsure by about that much, and those from the blank were mostly more negative than the measured ones.", "threshold_shift_of_all_cells_V": {"mean": -0.38, "standard_error": 0.066, "cells": 128, "mean_from_the_stack_with_no_layer": -0.116}, "r2SCAN": {"vacuum_step_hafnia_less_silica_eV": -0.254, "slab_gap_eV": 2.267, "highest_filled_state_shares": {"O": 0.95, "Si": 0.0, "Hf": 0.04, "Nb": 0.01, "Li": 0.0}, "lowest_empty_state_shares": {"O": 0.32, "Si": 0.03, "Hf": 0.0, "Nb": 0.65, "Li": 0.0}, "threshold_shift_V": -1.448, "largest_force_left_eV_per_angstrom": 0.117, "dopants": {"Li": {"effective_coordination_number": 2.92, "oxygen_bond_angstrom": 1.934, "share_of_its_oxygens_on_Si": 0.5, "share_of_its_oxygens_on_Hf": 0.5}, "Nb": {"effective_coordination_number": 4.62, "oxygen_bond_angstrom": 1.928, "share_of_its_oxygens_on_Si": 0.3, "share_of_its_oxygens_on_Hf": 0.59}}, "Si_O_Si_bridges": 43, "oxygens_on_one_Si": 10, "O_O_bonds": 0}, "structure_from_the_learned_potentials": {"cell_angstrom": [10.5, 10.5, 29.0], "elements": "O O O O O Si Si Si Si O Si Si O O O O O O O O Si Si O O Si Si O O O O Si O O Si Si O O Si O O Si Si Si Si O Si O O O O O O Si Si O O O Si O O O O O Si O O O O O Si O O Hf O Hf Hf Hf Hf O O O O O O O O O O O Hf O O O O O O O O O O O O O O Hf Hf Hf O O O O O Hf Hf Hf O O O O O Hf Hf Hf Hf Hf Hf O Hf O Hf Hf O O O O O Hf Hf O O Hf O O O O Nb Nb O Nb Nb Li O O Li O O Nb O O O O O O O O Nb O O", "tags": "011010011110010011100101011000111100001111111011100001110000000000111001221111211121211221222121121212211212212121211212122122221122111121222112111111111111111111111111", "positions_angstrom": [[1.5, 6.109, 8.561], [6.008, 2.7, 12.316], [0.613, 1.143, 11.748], [9.453, 1.032, 5.234], [10.414, 7.472, 12.95], [4.208, 8.184, 6.239], [9.647, 2.476, 6.029], [8.743, 6.313, 10.934], [1.471, 7.114, 12.954], [3.757, 9.569, 10.509], [6.854, 4.324, 9.476], [3.072, 6.487, 8.428], [7.533, 4.379, 7.93], [10.436, 0.306, 16.282], [8.498, 3.562, 5.616], [2.8, 2.696, 7.553], [2.012, 1.489, 9.692], [3.174, 2.71, 11.57], [9.489, 9.63, 11.87], [9.347, 2.106, 7.592], [7.524, 4.675, 6.344], [0.296, 4.52, 12.272], [7.769, 8.031, 7.673], [3.746, 4.087, 13.711], [6.704, 9.218, 7.703], [0.424, 7.284, 8.841], [4.037, 4.589, 17.748], [3.265, 4.152, 5.469], [8.193, 6.123, 5.96], [9.105, 8.671, 5.433], [1.682, 2.205, 11.087], [7.365, 2.872, 10.013], [9.345, 0.557, 9.716], [6.967, 1.884, 11.25], [9.963, 10.041, 5.746], [0.976, 9.902, 5.226], [5.645, 8.907, 6.518], [2.952, 1.328, 8.418], [6.032, 0.619, 10.81], [7.319, 4.414, 14.452], [9.109, 8.407, 12.821], [2.722, 8.312, 10.451], [9.628, 0.614, 11.316], [6.215, 5.634, 14.447], [9.834, 6.964, 9.973], [2.338, 2.895, 5.997], [0.782, 3.546, 11.079], [3.528, 6.956, 9.941], [8.073, 7.444, 11.913], [3.351, 7.867, 7.592], [0.69, 3.065, 5.864], [9.98, 10.101, 7.368], [4.397, 5.188, 6.107], [5.047, 10.286, 9.827], [5.922, 9.117, 9.132], [8.372, 1.472, 11.919], [5.934, 4.643, 5.904], [2.359, 10.478, 5.841], [3.961, 5.355, 7.675], [3.424, 9.337, 5.419], [2.252, 0.192, 7.473], [2.692, 1.472, 5.246], [4.458, 0.77, 8.682], [8.807, 7.499, 6.566], [10.143, 7.243, 7.429], [4.354, 6.725, 5.492], [1.379, 8.471, 9.496], [7.464, 5.706, 10.148], [5.347, 4.4, 10.187], [9.003, 0.622, 8.149], [7.481, 0.161, 7.72], [2.298, 8.087, 11.975], [4.003, 4.906, 23.345], [5.153, 3.155, 23.77], [8.139, 8.133, 19.595], [5.489, 3.13, 18.338], [8.513, 7.788, 15.985], [0.639, 10.109, 18.205], [10.403, 3.165, 23.774], [2.034, 8.606, 18.204], [4.91, 8.499, 18.216], [1.598, 3.03, 20.044], [2.711, 3.163, 23.721], [9.206, 5.786, 15.695], [5.473, 4.906, 21.956], [9.348, 3.454, 19.451], [6.825, 6.639, 20.206], [5.472, 8.408, 21.954], [10.399, 10.164, 23.769], [6.156, 10.025, 17.79], [7.957, 10.162, 23.719], [7.999, 8.412, 21.762], [5.474, 1.41, 21.951], [5.049, 5.37, 15.564], [2.708, 10.16, 23.716], [9.383, 5.121, 11.775], [1.904, 3.797, 16.314], [2.752, 1.415, 21.761], [2.092, 1.377, 17.868], [2.75, 8.414, 21.757], [9.833, 1.245, 18.485], [5.15, 10.158, 23.766], [5.148, 6.656, 23.769], [6.622, 4.887, 18.098], [5.197, 6.468, 17.65], [1.338, 10.165, 22.243], [3.129, 1.245, 19.74], [8.001, 4.911, 21.764], [10.399, 6.661, 23.77], [7.266, 7.797, 17.702], [7.956, 6.665, 23.72], [9.246, 6.446, 19.32], [6.591, 3.159, 22.244], [8.252, 1.644, 19.655], [1.341, 3.165, 22.246], [1.46, 10.43, 20.07], [4.252, 6.425, 19.454], [8.003, 1.414, 21.763], [7.201, 10.156, 19.722], [7.96, 3.162, 23.721], [2.814, 4.92, 19.604], [4.0, 8.408, 23.342], [9.251, 8.411, 23.347], [7.995, 4.986, 19.635], [6.587, 6.658, 22.245], [9.254, 4.911, 23.348], [2.706, 6.663, 23.712], [4.006, 1.408, 23.345], [1.836, 6.717, 20.207], [0.617, 3.152, 18.203], [6.589, 10.16, 22.244], [0.222, 8.414, 21.957], [4.127, 3.115, 19.797], [6.828, 3.096, 20.086], [4.675, 1.033, 18.233], [3.37, 6.927, 16.751], [9.254, 1.414, 23.348], [3.336, 8.29, 19.708], [0.224, 1.417, 21.958], [2.752, 4.908, 21.759], [1.336, 6.662, 22.241], [9.754, 9.049, 19.012], [4.077, 10.066, 20.214], [0.222, 4.912, 21.955], [7.239, 1.683, 17.87], [2.006, 8.004, 16.18], [9.08, 4.046, 15.079], [5.163, 10.365, 16.018], [8.838, 1.145, 16.462], [3.582, 3.855, 15.699], [6.127, 6.682, 11.412], [0.114, 7.964, 16.5], [2.083, 7.241, 14.413], [0.499, 6.762, 18.841], [8.64, 8.807, 14.267], [2.497, 9.787, 15.91], [3.637, 0.834, 16.364], [1.515, 5.588, 12.396], [5.645, 5.575, 12.859], [1.222, 4.994, 18.403], [7.88, 9.955, 16.599], [6.895, 6.975, 15.018], [3.127, 1.919, 15.0], [4.89, 2.653, 16.414], [10.429, 3.88, 13.714], [4.621, 3.911, 12.101], [9.608, 3.215, 16.735], [8.45, 2.031, 14.912]]}, "structure_after_r2SCAN": {"cell_angstrom": [10.5, 10.5, 29.0], "elements": "O O O O O Si Si Si Si O Si Si O O O O O O O O Si Si O O Si Si O O O O Si O O Si Si O O Si O O Si Si Si Si O Si O O O O O O Si Si O O O Si O O O O O Si O O O O O Si O O Hf O Hf Hf Hf Hf O O O O O O O O O O O Hf O O O O O O O O O O O O O O Hf Hf Hf O O O O O Hf Hf Hf O O O O O Hf Hf Hf Hf Hf Hf O Hf O Hf Hf O O O O O Hf Hf O O Hf O O O O Nb Nb O Nb Nb Li O O Li O O Nb O O O O O O O O Nb O O", "tags": "011010011110010011100101011000111100001111111011100001110000000000111001221111211121211221222121121212211212212121211212122122221122111121222112111111111111111111111111", "positions_angstrom": [[1.5, 6.109, 8.561], [5.987, 2.583, 12.298], [0.611, 1.018, 11.746], [9.453, 1.032, 5.234], [10.438, 7.359, 12.862], [4.208, 8.184, 6.239], [9.647, 2.476, 6.029], [8.731, 6.217, 10.901], [1.486, 6.964, 12.852], [3.738, 9.557, 10.495], [6.83, 4.26, 9.469], [3.072, 6.487, 8.428], [7.533, 4.379, 7.93], [10.548, -0.009, 16.116], [8.498, 3.562, 5.616], [2.8, 2.696, 7.553], [1.974, 1.397, 9.658], [3.137, 2.592, 11.538], [9.45, 9.523, 11.817], [9.347, 2.106, 7.592], [7.524, 4.675, 6.344], [0.298, 4.395, 12.152], [7.769, 8.031, 7.673], [3.759, 3.88, 13.694], [6.704, 9.218, 7.703], [0.412, 7.266, 8.85], [4.13, 4.128, 17.648], [3.265, 4.152, 5.469], [8.193, 6.123, 5.96], [9.105, 8.671, 5.433], [1.657, 2.086, 11.064], [7.378, 2.816, 10.0], [9.343, 0.521, 9.708], [6.974, 1.82, 11.234], [9.963, 10.041, 5.746], [0.976, 9.902, 5.226], [5.645, 8.907, 6.518], [2.952, 1.328, 8.418], [6.06, 0.553, 10.773], [7.462, 4.121, 14.335], [9.127, 8.291, 12.782], [2.716, 8.295, 10.453], [9.617, 0.524, 11.315], [6.345, 5.323, 14.406], [9.802, 6.904, 9.941], [2.338, 2.895, 5.997], [0.728, 3.401, 10.96], [3.532, 6.951, 9.929], [8.072, 7.331, 11.902], [3.351, 7.867, 7.592], [0.69, 3.065, 5.864], [9.98, 10.101, 7.368], [4.397, 5.188, 6.107], [5.033, 10.259, 9.815], [5.898, 9.092, 9.105], [8.372, 1.396, 11.908], [5.934, 4.643, 5.904], [2.359, 10.478, 5.841], [3.961, 5.355, 7.675], [3.424, 9.337, 5.419], [2.252, 0.192, 7.473], [2.692, 1.472, 5.246], [4.458, 0.77, 8.682], [8.807, 7.499, 6.566], [10.143, 7.243, 7.429], [4.354, 6.725, 5.492], [1.356, 8.452, 9.516], [7.42, 5.641, 10.15], [5.318, 4.28, 10.142], [9.003, 0.622, 8.149], [7.481, 0.161, 7.72], [2.318, 8.03, 11.975], [4.132, 4.421, 23.229], [5.282, 2.67, 23.654], [8.259, 7.682, 19.502], [5.618, 2.684, 18.24], [8.601, 7.518, 15.914], [0.74, 9.66, 18.05], [10.532, 2.68, 23.658], [2.099, 8.098, 18.099], [4.967, 8.038, 18.047], [1.718, 2.548, 19.93], [2.84, 2.678, 23.605], [9.303, 5.486, 15.629], [5.603, 4.422, 21.84], [9.46, 2.985, 19.359], [6.95, 6.174, 20.083], [5.602, 7.923, 21.838], [10.529, 9.679, 23.653], [6.25, 9.562, 17.689], [8.087, 9.677, 23.604], [8.129, 7.927, 21.646], [5.603, 0.925, 21.835], [5.234, 4.966, 15.54], [2.838, 9.675, 23.601], [9.371, 4.998, 11.696], [1.982, 3.354, 16.213], [2.882, 0.93, 21.646], [2.224, 0.911, 17.745], [2.88, 7.929, 21.641], [9.944, 0.799, 18.359], [5.279, 9.674, 23.65], [5.277, 6.172, 23.653], [6.725, 4.447, 17.997], [5.29, 6.019, 17.542], [1.468, 9.68, 22.128], [3.25, 0.764, 19.626], [8.131, 4.426, 21.648], [10.528, 6.176, 23.654], [7.36, 7.425, 17.609], [8.086, 6.18, 23.604], [9.351, 5.997, 19.168], [6.721, 2.674, 22.128], [8.356, 1.173, 19.538], [1.471, 2.68, 22.13], [1.584, 9.941, 19.926], [4.358, 5.963, 19.339], [8.132, 0.929, 21.647], [7.297, 9.703, 19.612], [8.089, 2.677, 23.605], [2.924, 4.45, 19.5], [4.13, 7.923, 23.226], [9.38, 7.926, 23.232], [8.116, 4.532, 19.524], [6.717, 6.173, 22.129], [9.384, 4.426, 23.232], [2.836, 6.178, 23.597], [4.135, 0.923, 23.229], [1.952, 6.242, 20.094], [0.705, 2.69, 18.126], [6.719, 9.675, 22.128], [0.352, 7.929, 21.842], [4.244, 2.641, 19.684], [6.95, 2.631, 19.974], [4.796, 0.577, 18.115], [3.416, 6.401, 16.624], [9.384, 0.929, 23.233], [3.43, 7.82, 19.593], [0.354, 0.932, 21.842], [2.881, 4.424, 21.644], [1.466, 6.178, 22.125], [9.848, 8.63, 18.888], [4.204, 9.587, 20.074], [0.352, 4.428, 21.84], [7.35, 1.278, 17.76], [2.121, 7.588, 16.102], [9.208, 3.758, 15.015], [5.299, 9.94, 15.9], [8.947, 0.798, 16.324], [3.666, 3.473, 15.659], [6.212, 6.604, 11.551], [0.208, 7.696, 16.374], [2.115, 6.898, 14.303], [0.625, 6.28, 18.74], [8.668, 8.637, 14.238], [2.651, 9.361, 15.866], [3.788, 0.444, 16.256], [1.505, 5.488, 12.167], [5.698, 5.353, 12.852], [1.32, 4.519, 18.322], [8.012, 9.582, 16.55], [7.005, 6.69, 14.922], [3.267, 1.547, 14.893], [5.004, 2.235, 16.318], [10.526, 3.732, 13.6], [4.602, 3.788, 12.076], [9.684, 2.874, 16.656], [8.578, 1.731, 14.792]]}, "run_times": ["melt and quench of 2 cells with the learned potential PET-MAD, 64 runs (168 atoms): 2,368 to 6,025 s each on 4 vCPUs (AMD EPYC, Intel Xeon).", "r²SCAN relaxation, 128 runs (168 atoms): 86 to 1,017 s each on 16 vCPUs (AMD EPYC, Intel Xeon).", "HSE06 single point, 4 runs (168 atoms): 381 to 480 s each on 16 vCPUs (AMD EPYC)."]}